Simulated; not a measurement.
{"material": "Fm-3m LaH₂(111) on Fm-3m Rh(111)", "family": "joints between two conductors", "design": {"substrate": "Rh", "film": "LaH2", "fit": 1}, "method": "Our DFT code. r²SCAN+rVV10 with PAW at 480 eV and a dipole correction, on two stoichiometric slabs that meet at one interface, in vacuum. Each slab is about 12 Å thick. The learned potential PET-MAD, with D3, thins the strained film, relaxes each slab's far face, and searches the placings of a few stored endings. It moves a magnetic metal, and some other magnets, only as a whole, and those thin as a usual metal does. For up to three pairs of endings, DFT then relaxes up to 6 Å on each side of the interface, with the rest of the film rigid, and the same atoms of each slab alone. The values are those of the pair with the highest work of separation less the cost of its two cuts, which is the potential's less what the bare slabs gain in DFT. The crystals were relaxed once beforehand in VASP's r²SCAN+rVV10, and PET-MAD ranked their faces.", "check_against_measurements": {"summary": "The works were compared with published values for 30 pairs. The 6 pairs of solid elements, whose values rest on estimated surface energies, were 0.27 J/m² off (root mean square), but the 24 of a metal on a carbide, nitride or boride, mostly measured as liquid drops and then raised by 28% (the median by which the solid metals' calculated surface energies exceed their liquids' measured surface tensions), were 1.3 J/m² too high on average, and their differences hardly beat predicting none (1.15 against 1.26 J/m²). The work functions of 41 faces, nearly all of elements, were 0.31 eV off, and 0.11 eV too low on average. Works between other compounds, and the distance, are unchecked. About a fifth of the library was added after this comparison: most of its magnets, ordered alloys and semimetals, every crystal of over 24 atoms, and those with Pr, Nd or a noble gas.", "properties": {"work of separation": {"bar": "missed, with an error in a change of 1.18 J/m², against a bar of 0.45 and 1.44 for predicting no change", "least_change_taken_as_resolved": "1.45 J/m²"}, "contact potential": {"bar": "missed, with an error in a change of 0.41 eV, against a bar of 0.30 and 0.82 for predicting no change", "least_change_taken_as_resolved": "0.45 eV"}}}, "no_result": "In the learned potential PET-MAD the two crystals' atoms mix at once, so the search found no abrupt interface."}